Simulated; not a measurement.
{"formula": "Na3TbEr2Te6", "space_group": "C2/m", "property": "relaxed structure and formation energy", "method": {"name": "r²SCAN+rVV10", "program": "our DFT code"}, "notes": ["A learned potential took the relaxation's first steps, and DFT finished it. No distortion of lower symmetry was looked for, except any that an order of spins or orbitals brings, so the crystal may be unstable against one.", "The values with spin–orbit coupling rest on a further run, with no atom moved. All the others leave it out. In our tests on six compounds, our DFT code and VASP differed by 0.01 eV per atom on average in the coupling's effect on the formation energy.", "The hull is built from a list of measured and predicted phases of these elements, in the same method. Most of those were relaxed by a learned potential and then loosely by DFT, which in a few left the potential's cell as it was.", "A label such as Na1 counts that element's sites, in the structure's order.", "The formation energy is relative to bcc Na, hcp Tb (taken without spin, though weak 5d moments would lower that metal by about 20 meV per atom in r²SCAN with 4f frozen), hcp Er (taken without spin, though weak 5d moments would lower that metal by about 20 meV per atom in r²SCAN with 4f frozen) and trigonal Te.", "Our list of phases has no other structure of this formula, so none was compared.", "Tb and Er are calculated as trivalent, with their 4f electrons held in the core, so those moments and levels are left out. Their PAW files are pslibrary's, regenerated with an added f projector that was set by agreement with VASP.", "Holding 4f in the core leaves false steps in formation energy from one lanthanide to the next. The energy above the hull mostly cancels these steps. A frozen 4f shell overstates the lanthanides' contraction. In our r²SCAN tests against measured cells, insulators' volumes were typically 2% too large with Pr or Nd and 1 to 2% too small with Dy to Tm, against 0.5% too large with Y, La or Lu.", "The gap in r²SCAN+rVV10 is typically 20 to 30% too narrow, by our tests.", "With spin–orbit coupling a gap in r²SCAN+rVV10 is usually too narrow, so it needn't be nearer the real one than the gap without.", "Its values with spin–orbit coupling are our DFT code's without it, plus the changes that VASP finds in r²SCAN, since our DFT code can't add it with our PAW files that hold 4f electrons in the core."], "structure": {"cell": {"a": 7.573, "b": 13.113, "c": 7.841, "beta": 108.78}, "sites": [["Na", "2a", 0, 0, 0], ["Na", "4g", 0, 0.3344, 0], ["Tb", "2d", 0, 0.5, 0.5], ["Er", "4h", 0, 0.1669, 0.5], ["Te", "4i", 0.2416, 0, 0.734], ["Te", "8j", 0.2464, 0.3318, 0.7342]], "relaxed_in": "r²SCAN+rVV10", "before_relaxation": {"source": "a calculated one from the Alexandria database", "space_group": "C2/m", "cell": {"a": 7.643, "b": 13.238, "c": 7.983, "beta": 108.62}, "sites": [["Na", "2a", 0, 0, 0], ["Na", "4g", 0, 0.334, 0], ["Tb", "2d", 0, 0.5, 0.5], ["Er", "4h", 0, 0.1668, 0.5], ["Te", "4i", 0.2408, 0, 0.731], ["Te", "8j", 0.2451, 0.3319, 0.731]]}}, "values": {"formation_energy_eV_per_atom": -1.56, "energy_above_hull_meV_per_atom": 0, "band_gap_eV": 1.45, "gap_is_direct": false, "least_direct_gap_eV": 2.1, "density_g_per_cm3": 5.98, "volume_Å3_per_atom": 30.72, "magnetic_order_without_4f_moments": "none", "formation_energy_with_spin_orbit_eV_per_atom": -1.545, "band_gap_with_spin_orbit_eV": 1.15, "least_direct_gap_with_spin_orbit_eV": 1.96, "dimensions_of_bonding": 3, "is_polar": false, "nearest_neighbours_Å": {"Er–Te": 3.05, "Tb–Te": 3.08, "Na–Te": 3.19}, "neighbours": {"Na1": "6 Te (2 at 3.19 and 4 at 3.21 Å) [NaTe₆ octahedron, angles 86 to 94°]", "Na2": "6 Te (2 at 3.19, 2 at 3.20 and 2 at 3.21 Å) [NaTe₆ octahedron, angles 86 to 95°]", "Tb": "6 Te at 3.08 Å [TbTe₆ octahedron]", "Er": "6 Te (2 at 3.05 and 4 at 3.06 Å) [ErTe₆ octahedron]", "Te1": "2 Er at 3.06 Å, 1 Tb at 3.08 Å and 3 Na (1 at 3.19 and 2 at 3.20 Å)", "Te2": "2 Er at 3.05 and 3.06 Å, 1 Tb at 3.08 Å and 3 Na (1 at 3.19 and 2 at 3.21 Å)"}, "lowest_mixture_of_other_formulas": [{"formula": "NaErTe2", "space_group": "R-3m", "share_of_atoms": 0.667, "formation_energy_eV_per_atom": -1.552, "structure_is_by_analogy": true}, {"formula": "NaTbTe2", "space_group": "R-3m", "share_of_atoms": 0.333, "formation_energy_eV_per_atom": -1.575, "structure_is_by_analogy": true}], "energy_above_that_mixture_meV_per_atom": 0}, "notes_on_the_results": {"notes": ["Through its 6 Te, each Na shares edges with 6 Na, 2 Tb and 4 Er, and corners with 2 Tb and 4 Er. Through its 6 Te, Tb shares edges with 6 Na and 6 Er, and corners with 6 Na. Through its 6 Te, Er shares edges with 6 Na, 3 Tb and 3 Er, and corners with 6 Na.", "No moments survive from a start with parallel spins.", "The band gap is indirect, from Γ to the zone-boundary point k = (0, 1, 0). The least direct gap lies at a point near k = (0.01, 0.8, 0). Here k is in the reciprocal axes of the conventional cell.", "In VASP's r²SCAN, the gap with spin–orbit coupling is 1.18 eV, against 1.49 eV without it. Its band edges weren't searched for again with spin–orbit coupling, so its gap with that may be too wide."], "on_the_method": {"known_error": "On compounds with a large volume per atom in our tests, it missed measured formation enthalpies by 0.06 eV per atom and volumes by 1.7% on average. Its competing phases and elements may have used any of our builds. Put on one zero, their energies agreed within 0.13 meV per atom in nine of ten, but about one magnetic run in fifty ended in another state."}}, "run_times": {"relaxation_and_ground_state": ["The learned potential PET-OMat, first guess at the structure, which DFT may not use (12 atoms): 13 s on 4 vCPUs (AMD EPYC).", "Our DFT code, r²SCAN+rVV10 single point (12 atoms, 3×3×3 k-mesh, spin-polarised): 24 s on 4 vCPUs (Intel Xeon).", "Our DFT code, r²SCAN+rVV10 single point (12 atoms, 96 k-points): 15 s on 16 vCPUs (Intel Xeon).", "Our DFT code, r²SCAN+rVV10 relaxation (12 atoms, 3×3×3 k-mesh, 5 steps): 14 s on 16 vCPUs (Intel Xeon).", "Our DFT code, r²SCAN+rVV10 single point with band energies, 3 runs (12 atoms, 3×3×3 k-mesh): from 9 s (bands at 30 k-points) to 21 s (bands at 48 k-points) on 16 vCPUs (Intel Xeon), summing to 49 s."]}}